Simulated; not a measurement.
{"material": "amorphous SiO₂/largely crystalline HfO₂ with an oxide layer of 75% Ti and 25% Sn", "family": "dipole layers between amorphous silica and largely crystalline hafnia", "design": {"dopant": "Sn", "codopant": "Ti", "share": 75}, "added_cations_1e14_per_cm2": {"Sn": 1.81, "Ti": 5.44}, "method": "Learned potentials made this structure. NEP89 quenched the two films, and PET-MAD relaxed them, and then, with every mass set to 25 u, melted the middle of the stack at 5000 K, held it at 3200 K for 4.5 ps, cooled it to 1400 K in 9 ps and then to 100 K, and relaxed it. r²SCAN at 500 eV (PAW, Γ point, dipole correction) then relaxed it for up to 12 steps, towards 0.12 eV/Å. Atoms tagged 0 stayed where the potentials put them, and those tagged 2 moved as one body. The undoped stacks' and crystalline oxides' values were calculated beforehand in the DFT code, with the same PAW files. A threshold shift is the vacuum step of a blank, which is the same stack with a layer of HfO₂, less this stack's.", "check_against_measurements": "This method missed its check: for six elements, differences between mean shifts were 0.32 V off, where 0.25 was allowed and predicting no change gives 0.44. That supports a large change's direction, and not its size. The other quantities are unchecked. No measured shift was compared for Sn. Measured with Ti alone, in other stacks: about +0.25 V for 1 nm of its oxide (Maeng et al., Applied Physics Letters 96, 082905, 2010).", "limits": "There is no silicon channel, gate metal or fixed charge, and the layer was put at the interface by hand. The potentials have no explicit long-range electrostatics. PET-MAD's energies favour large dipoles more than r²SCAN's do, so it probably exaggerates differences between layers. The slab's free faces can set its gap. The melt's height is fixed by an assumed volume for each oxide, which the added thickness mostly repeats.", "note": "This is one small glass. Its step scatters from glass to glass by 0.6 to 1.2 V, depending on the layer, so only the mean of many is a prediction. A state's shares are as the DFT code divides it among the atoms, and another division would give other shares.", "zero_of_the_shifts": "The blank only adds HfO₂ to HfO₂, which should shift nothing, yet its vacuum step lies 0.26 ± 0.05 V from that of the stack with no layer, for an unknown cause. So the zero of these shifts is unsure by about that much, and those from the blank were mostly more negative than the measured ones. This layer's mean shift is negative from the blank and positive from the stack with no layer, so the calculation doesn't show which way it moves a threshold.", "threshold_shift_of_all_cells_V": {"mean": -0.15, "standard_error": 0.065, "cells": 123, "mean_from_the_stack_with_no_layer": 0.126}, "r2SCAN": {"vacuum_step_hafnia_less_silica_eV": -1.868, "slab_gap_eV": 3.242, "highest_filled_state_shares": {"O": 0.96, "Si": 0.02, "Hf": 0.01, "Sn": 0.0, "Ti": 0.01}, "lowest_empty_state_shares": {"O": 0.21, "Si": 0.0, "Hf": 0.03, "Sn": 0.01, "Ti": 0.76}, "threshold_shift_V": 0.892, "largest_force_left_eV_per_angstrom": 0.109, "dopants": {"Sn": {"effective_coordination_number": 5.28, "oxygen_bond_angstrom": 2.035, "share_of_its_oxygens_on_Si": 0.36, "share_of_its_oxygens_on_Hf": 0.45}, "Ti": {"effective_coordination_number": 4.08, "oxygen_bond_angstrom": 1.848, "share_of_its_oxygens_on_Si": 0.26, "share_of_its_oxygens_on_Hf": 0.57}}, "Si_O_Si_bridges": 43, "oxygens_on_one_Si": 10, "O_O_bonds": 0}, "structure_from_the_learned_potentials": {"cell_angstrom": [10.5, 10.5, 29.0], "elements": "O O O O O O Si O Si Si Si O O O O O Si Si Si O O O O O O Si Si Si O O O Si O O O O Si O O O O Si O O O O Si Si O O Si Si O O Si O O O O O Si Si Si Si O O O Si O O O Si O O Hf O O Hf O Hf O O O Hf O Hf O O O O Hf O Hf Hf Hf Hf O O O O O O Hf O O O Hf O Hf O O O O Hf O O Hf Hf O O O Hf O O Hf O Hf O O O Hf Hf O O O Hf Hf O O O O Hf O O Sn O Ti O O O O O Sn Ti Ti O Ti O O O Ti O O O O Ti O O", "tags": "101110011011010001010010011000100001011110010000100011110011111001010101211122122221221112212111211211222111121122221212211221122111221221112221111111111111111111111111", "positions_angstrom": [[8.06, 2.745, 9.696], [5.072, 6.774, 6.422], [5.527, 6.401, 9.954], [7.965, 8.046, 13.195], [9.879, 9.995, 14.091], [7.881, 7.636, 6.084], [1.552, 8.604, 6.427], [7.652, 8.063, 10.539], [4.205, 5.505, 9.809], [4.148, 9.952, 6.259], [7.595, 9.631, 11.015], [3.286, 6.406, 10.835], [2.979, 3.093, 6.329], [4.136, 2.694, 13.122], [3.766, 5.393, 8.151], [9.77, 1.144, 8.516], [4.413, 2.364, 6.56], [6.369, 8.501, 13.133], [8.202, 1.289, 8.92], [4.482, 4.114, 10.685], [1.189, 4.68, 7.91], [5.832, 3.13, 6.252], [1.096, 0.911, 11.763], [2.469, 7.542, 7.291], [9.342, 5.638, 5.363], [0.871, 8.346, 10.516], [2.533, 0.094, 11.576], [9.357, 4.074, 5.81], [6.7, 7.83, 8.276], [0.802, 9.751, 7.29], [0.908, 6.904, 9.714], [0.252, 5.694, 8.772], [4.373, 0.968, 5.712], [9.897, 6.681, 7.771], [2.63, 5.498, 5.828], [7.776, 5.563, 9.371], [3.447, 0.871, 8.713], [8.285, 2.227, 12.864], [0.334, 9.626, 9.659], [8.547, 4.513, 11.6], [10.357, 8.112, 11.732], [7.42, 2.819, 6.532], [1.883, 1.278, 8.53], [4.059, 5.256, 13.023], [0.444, 3.66, 5.722], [4.423, 2.023, 8.148], [1.805, 4.212, 6.454], [0.62, 0.262, 8.53], [4.779, 1.153, 15.763], [3.784, 10.035, 7.852], [9.432, 7.019, 6.231], [6.34, 7.835, 6.698], [3.299, 0.203, 13.007], [10.069, 4.555, 9.647], [6.974, 6.943, 9.575], [2.246, 9.028, 11.118], [8.34, 2.939, 5.124], [7.462, 1.465, 7.465], [5.282, 7.47, 12.52], [3.502, 0.66, 10.342], [4.759, 3.962, 12.346], [8.539, 4.28, 10.022], [3.85, 6.711, 12.353], [3.541, 6.37, 6.876], [8.438, 3.956, 7.208], [7.492, 0.119, 9.744], [2.795, 9.296, 5.554], [7.929, 3.824, 12.91], [5.598, 9.187, 6.134], [8.922, 10.052, 11.885], [0.24, 7.899, 5.687], [9.505, 8.655, 13.028], [7.724, 2.983, 21.858], [6.39, 8.157, 19.786], [2.269, 6.416, 19.816], [8.915, 2.959, 18.346], [7.724, 9.984, 21.859], [3.886, 1.23, 22.355], [1.046, 1.192, 20.008], [1.22, 6.478, 23.45], [7.768, 1.232, 23.815], [10.252, 6.48, 22.056], [10.252, 2.98, 22.058], [7.41, 2.948, 19.608], [2.515, 4.729, 23.826], [1.221, 2.978, 23.451], [1.018, 10.109, 17.989], [0.091, 2.632, 14.087], [3.637, 4.618, 20.111], [7.768, 4.731, 23.813], [6.475, 2.978, 23.445], [8.502, 4.756, 14.122], [9.138, 4.73, 22.343], [2.31, 2.867, 19.754], [9.567, 6.028, 15.166], [7.544, 9.961, 19.656], [0.074, 1.229, 23.871], [10.343, 7.537, 14.012], [6.362, 1.097, 19.458], [5.328, 1.228, 23.876], [3.642, 8.289, 20.233], [5.842, 7.132, 17.166], [1.221, 9.978, 23.451], [0.074, 4.73, 23.872], [2.474, 6.482, 21.869], [9.011, 9.935, 18.264], [10.207, 4.635, 18.506], [1.156, 6.273, 18.032], [5.024, 1.225, 17.733], [10.25, 9.979, 22.06], [0.066, 8.289, 16.438], [1.321, 6.023, 15.27], [4.999, 9.979, 22.063], [6.475, 6.478, 23.444], [2.515, 1.232, 23.827], [5.328, 8.228, 23.876], [10.243, 8.23, 18.456], [9.138, 1.229, 22.343], [3.818, 10.058, 18.265], [2.473, 2.984, 21.868], [7.725, 6.483, 21.858], [7.676, 6.482, 19.792], [1.176, 8.218, 19.836], [2.516, 8.231, 23.825], [3.887, 8.229, 22.353], [8.821, 4.716, 20.202], [4.837, 8.298, 18.51], [5.328, 4.729, 23.876], [7.767, 8.23, 23.812], [6.155, 3.017, 17.907], [2.363, 10.069, 19.738], [10.163, 1.253, 18.544], [0.074, 8.228, 23.873], [4.999, 2.979, 22.063], [6.362, 9.654, 17.628], [6.475, 9.978, 23.445], [9.138, 8.229, 22.343], [3.817, 4.78, 16.551], [3.537, 1.199, 20.312], [8.911, 8.242, 20.198], [4.999, 6.478, 22.061], [3.886, 4.728, 22.355], [2.473, 9.985, 21.869], [8.798, 1.198, 20.181], [9.95, 1.156, 12.871], [1.098, 4.686, 20.007], [0.451, 9.998, 16.008], [1.846, 9.713, 15.033], [2.713, 7.486, 13.193], [3.09, 7.652, 15.999], [2.289, 2.229, 15.367], [10.24, 1.262, 16.389], [4.762, 4.497, 18.277], [1.776, 7.802, 14.648], [3.621, 1.466, 14.356], [0.951, 2.933, 18.112], [6.789, 8.303, 16.243], [8.197, 7.268, 15.903], [6.327, 3.964, 12.719], [6.364, 9.75, 12.068], [2.584, 6.091, 16.659], [9.087, 6.468, 18.334], [3.72, 6.519, 18.407], [6.36, 4.976, 19.461], [10.183, 4.459, 16.39], [0.598, 2.805, 15.746], [6.002, 8.813, 14.678], [3.675, 2.667, 18.258]]}, "structure_after_r2SCAN": {"cell_angstrom": [10.5, 10.5, 29.0], "elements": "O O O O O O Si O Si Si Si O O O O O Si Si Si O O O O O O Si Si Si O O O Si O O O O Si O O O O Si O O O O Si Si O O Si Si O O Si O O O O O Si Si Si Si O O O Si O O O Si O O Hf O O Hf O Hf O O O Hf O Hf O O O O Hf O Hf Hf Hf Hf O O O O O O Hf O O O Hf O Hf O O O O Hf O O Hf Hf O O O Hf O O Hf O Hf O O O Hf Hf O O O Hf Hf O O O O Hf O O Sn O Ti O O O O O Sn Ti Ti O Ti O O O Ti O O O O Ti O O", "tags": "101110011011010001010010011000100001011110010000100011110011111001010101211122122221221112212111211211222111121122221212211221122111221221112221111111111111111111111111", "positions_angstrom": [[8.048, 2.752, 9.634], [5.072, 6.774, 6.422], [5.542, 6.263, 9.934], [7.904, 7.712, 13.046], [9.788, 9.479, 14.019], [7.881, 7.636, 6.084], [1.552, 8.604, 6.427], [7.657, 7.959, 10.474], [4.22, 5.364, 9.778], [4.148, 9.952, 6.259], [7.586, 9.522, 10.934], [3.276, 6.19, 10.827], [2.979, 3.093, 6.329], [3.911, 2.483, 13.018], [3.766, 5.393, 8.151], [9.77, 1.144, 8.516], [4.413, 2.364, 6.56], [6.36, 8.301, 13.018], [8.202, 1.289, 8.92], [4.484, 3.932, 10.599], [1.189, 4.68, 7.91], [5.832, 3.13, 6.252], [1.15, 0.712, 11.804], [2.469, 7.542, 7.291], [9.342, 5.638, 5.363], [0.92, 8.275, 10.468], [2.576, -0.082, 11.548], [9.357, 4.074, 5.81], [6.7, 7.83, 8.276], [0.802, 9.751, 7.29], [0.993, 6.88, 9.633], [0.252, 5.694, 8.772], [4.373, 0.968, 5.712], [9.897, 6.681, 7.771], [2.63, 5.498, 5.828], [7.777, 5.526, 9.2], [3.447, 0.871, 8.713], [8.443, 2.01, 12.372], [0.386, 9.608, 9.674], [8.254, 4.53, 11.519], [10.447, 7.912, 11.697], [7.42, 2.819, 6.532], [1.883, 1.278, 8.53], [4.223, 5.028, 12.971], [0.444, 3.66, 5.722], [4.423, 2.023, 8.148], [1.805, 4.212, 6.454], [0.62, 0.262, 8.53], [4.636, 0.617, 15.661], [3.784, 10.035, 7.852], [9.432, 7.019, 6.231], [6.34, 7.835, 6.698], [3.32, -0.109, 13.002], [10.059, 4.607, 9.721], [6.953, 6.862, 9.514], [2.321, 8.863, 11.073], [8.34, 2.939, 5.124], [7.462, 1.465, 7.465], [5.228, 7.33, 12.423], [3.5, 0.58, 10.336], [4.722, 3.663, 12.253], [8.5, 4.284, 9.955], [3.872, 6.461, 12.323], [3.541, 6.37, 6.876], [8.438, 3.956, 7.208], [7.508, 0.088, 9.724], [2.795, 9.296, 5.554], [7.873, 3.495, 12.701], [5.598, 9.187, 6.134], [8.938, 9.794, 11.779], [0.24, 7.899, 5.687], [9.478, 8.173, 12.968], [7.393, 2.056, 21.722], [6.099, 7.216, 19.454], [2.046, 5.522, 19.671], [8.649, 2.073, 18.218], [7.392, 9.058, 21.722], [3.554, 0.303, 22.219], [0.751, 0.31, 19.906], [0.889, 5.552, 23.314], [7.436, 0.305, 23.679], [9.921, 5.554, 21.92], [9.92, 2.054, 21.922], [7.138, 2.065, 19.481], [2.184, 3.802, 23.69], [0.889, 2.052, 23.315], [0.678, 9.19, 17.953], [-0.224, 1.988, 14.21], [3.36, 3.702, 20.007], [7.436, 3.804, 23.677], [6.143, 2.051, 23.309], [8.438, 4.265, 14.024], [8.806, 3.803, 22.206], [2.021, 1.967, 19.638], [9.473, 5.462, 15.151], [7.206, 9.071, 19.505], [-0.257, 0.302, 23.735], [10.219, 6.952, 13.888], [6.058, 0.238, 19.397], [4.997, 0.301, 23.74], [3.348, 7.389, 20.039], [5.46, 6.531, 16.687], [0.889, 9.051, 23.315], [-0.258, 3.804, 23.736], [2.143, 5.556, 21.733], [8.673, 9.046, 18.101], [9.94, 3.761, 18.414], [0.994, 5.35, 17.893], [4.772, 0.346, 17.616], [9.919, 9.052, 21.923], [-0.119, 7.401, 16.341], [1.186, 5.304, 15.063], [4.667, 9.052, 21.927], [6.143, 5.551, 23.308], [2.184, 0.306, 23.691], [4.996, 7.301, 23.74], [9.953, 7.381, 18.35], [8.806, 0.303, 22.207], [3.482, 9.201, 18.082], [2.141, 2.057, 21.732], [7.394, 5.556, 21.722], [7.4, 5.593, 19.653], [0.872, 7.276, 19.724], [2.184, 7.305, 23.688], [3.556, 7.302, 22.217], [8.52, 3.813, 20.075], [4.495, 7.436, 18.206], [4.996, 3.802, 23.74], [7.435, 7.304, 23.676], [5.885, 2.131, 17.816], [2.066, 9.156, 19.602], [9.873, 0.352, 18.458], [-0.258, 7.301, 23.737], [4.667, 2.052, 21.927], [6.032, 8.946, 17.529], [6.143, 9.051, 23.309], [8.807, 7.302, 22.206], [3.591, 3.912, 16.397], [3.238, 0.276, 20.173], [8.59, 7.356, 20.065], [4.668, 5.551, 21.925], [3.554, 3.802, 22.218], [2.141, 9.058, 21.732], [8.494, 0.28, 20.048], [9.912, 0.748, 12.756], [0.821, 3.809, 19.9], [0.139, 9.19, 15.871], [1.648, 8.998, 15.069], [2.697, 7.12, 13.212], [2.844, 6.901, 16.099], [2.106, 1.662, 15.289], [10.071, 0.426, 16.349], [4.472, 3.578, 18.161], [1.663, 7.139, 14.626], [3.561, 1.185, 14.28], [0.675, 2.061, 18.006], [6.589, 7.726, 16.072], [7.999, 6.675, 15.793], [6.258, 3.388, 12.645], [6.376, 9.601, 12.019], [2.357, 5.223, 16.513], [8.843, 5.581, 18.199], [3.57, 5.557, 18.293], [6.085, 4.107, 19.29], [10.028, 3.75, 16.324], [0.419, 2.068, 15.82], [6.021, 8.586, 14.572], [3.388, 1.792, 18.149]]}, "run_times": ["melt and quench of 2 cells with the learned potential PET-MAD, 64 runs (168 atoms): 2,200 to 5,316 s each on 4 vCPUs (AMD EPYC, Intel Xeon).", "r²SCAN relaxation, 128 runs (168 atoms): 105 to 1,274 s each on 16 vCPUs (AMD EPYC, Intel Xeon).", "HSE06 single point, 4 runs (168 atoms): 670 to 1,073 s each on 16 vCPUs (AMD EPYC, Intel Xeon)."]}